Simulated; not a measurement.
{"formula": "SrAg2SiSe2S2", "space_group": "C2", "property": "relaxed structure and formation energy", "method": {"name": "r²SCAN", "program": "dft", "known_error": "On compounds other than oxides and halides in our tests, it missed measured formation enthalpies by 0.06 eV per atom and volumes by 1.6% on average. Its competing phases and elements may have used any of our builds. Put on one zero, their energies agreed within 0.13 meV per atom in nine of ten, but about one magnetic run in fifty ended in another state."}, "notes": ["A learned potential took the relaxation's first steps, and DFT finished it. No distortion of lower symmetry was looked for, except any that an order of spins or orbitals brings, so the crystal may be unstable against one.", "The hull is built from a list of measured and predicted phases of these elements, in the same method. Most of those were relaxed by a learned potential and then loosely by DFT, which in a few left the potential's cell as it was.", "In our tests the cohesive energies of 22 transition metals missed by 0.4 eV per atom on average, and a compound carries its elements' errors in proportion.", "A label such as Ag1 counts that element's sites, in the structure's order.", "Our list of phases has no other structure of this formula, so none was compared.", "r²SCAN puts Cu's and Ag's filled d levels too high, so such a compound's gap is typically 0.6 to 1.1 eV too narrow, and can close."], "structure": {"cell": {"a": 9.735, "b": 7.783, "c": 6.903, "beta": 133.85}, "sites": [["Ag", "2a", 0, 0, 0], ["Ag", "2a", 0, 0.3884, 0], ["Sr", "2b", 0, 0.6792, 0.5], ["Si", "2b", 0, 0.166, 0.5], ["Se", "4c", 0.1918, 0.3345, 0.8758], ["S", "4c", 0.1792, 0.0143, 0.4949]], "relaxed_in": "r²SCAN", "before_relaxation": {"source": "a calculated one from the Open Quantum Materials Database", "space_group": "C2", "cell": {"a": 9.857, "b": 7.827, "c": 6.93, "beta": 133.63}, "sites": [["Ag", "2a", 0, 0, 0], ["Ag", "2a", 0, 0.3912, 0], ["Sr", "2b", 0, 0.6909, 0.5], ["Si", "2b", 0, 0.1735, 0.5], ["Se", "4c", 0.1894, 0.3455, 0.8735], ["S", "4c", 0.1769, 0.0215, 0.4929]]}}, "values": {"formation_energy_eV_per_atom": -0.943, "energy_above_hull_meV_per_atom": 22, "cohesive_energy_eV_per_atom": 3.84, "band_gap_eV": 0.89, "gap_is_direct": false, "least_direct_gap_eV": 1.29, "density_g_per_cm3": 4.87, "volume_Å3_per_atom": 23.58, "magnetic_order": "none", "dimensions_of_bonding": 3, "is_polar": true, "nearest_neighbours_Å": {"Si–S": 2.13, "Si–Se": 2.29, "Ag–S": 2.54, "Ag–Se": 2.57, "Sr–S": 3.15}, "neighbours": {"Ag1": "2 S at 2.54 Å (175° apart), 2 Se at 2.80 Å and 1 Ag at 3.02 Å [AgS₂Se₂, with angles of 91, 125 and 175°]", "Ag2": "2 Se at 2.57 Å, 2 S at 2.79 Å and 1 Ag at 3.02 Å [AgSe₂S₂, with angles of 92, 95, 139 and 161°]", "Sr": "4 S (2 at 3.15 and 2 at 3.35 Å) and 4 Se (2 at 3.27 and 2 at 3.33 Å) [SrS₄Se₄ triangular dodecahedron]", "Si": "2 S at 2.13 Å and 2 Se at 2.29 Å [SiS₂Se₂ tetrahedron]", "Se": "1 Si at 2.29 Å, 2 Ag at 2.57 and 2.80 Å and 2 Sr at 3.27 and 3.33 Å", "S": "1 Si at 2.13 Å, 2 Ag at 2.54 and 2.79 Å and 2 Sr at 3.15 and 3.35 Å"}, "shortest_distances_of_other_pairs_Å": {"Ag–Si": 3.69, "Ag–Sr": 3.78, "Sr–Si": 3.79}, "lowest_mixture_of_other_formulas": [{"formula": "Ag8SiSe6", "space_group": "Pmn2_1", "share_of_atoms": 0.469, "formation_energy_eV_per_atom": -0.249, "structure_is_from": "Alexandria"}, {"formula": "Sr2SiSe2S2", "space_group": "P2_1/m", "share_of_atoms": 0.219, "formation_energy_eV_per_atom": -1.73, "structure_is_by_analogy": true}, {"formula": "SrSi2S5", "space_group": "I-42d", "share_of_atoms": 0.167, "formation_energy_eV_per_atom": -1.229, "structure_is_from": "our own calculations"}, {"formula": "Sr2SiS4", "space_group": "P2_1/m", "share_of_atoms": 0.146, "formation_energy_eV_per_atom": -1.819, "structure_is_from": "the Materials Project"}], "energy_above_that_mixture_meV_per_atom": 22}, "notes_on_the_results": {"notes": ["Through its 2 Se and 2 S, each Ag shares edges with 4 Sr, and corners with 4 Ag (Ag–Se/S–Ag 134 to 143°) and 4 Si. Through its 4 Se and 4 S, Sr shares edges with 8 Ag and 2 Si, and corners with 8 Sr and 4 Si. Through its 2 Se and 2 S, Si shares edges with 2 Sr, and corners with 8 Ag and 4 Sr.", "The formation energy is relative to fcc Ag, fcc Sr (ferromagnetic in r²SCAN, unlike the real metal; the moments lower that metal by about 8 meV per Sr atom), diamond Si, trigonal Se and orthorhombic S₈.", "No moments survive from a start with parallel spins.", "The band gap is indirect, from the zone-boundary point k = (0, 1, 0) to Γ. The least direct gap lies at the zone-boundary point k = (0, 1, 0). Here k is in the reciprocal axes of the conventional cell."]}, "run_times": {"relaxation_and_ground_state": ["The learned potential PET-MAD, first guess at the structure, which DFT may not use (8 atoms): 11 s on 4 vCPUs (Intel Xeon).", "r²SCAN single point, 2 runs (8 atoms): 13 s (60 k-points, spin-polarised) and 21 s (192 k-points) on 4 vCPUs (AMD EPYC).", "r²SCAN relaxation (8 atoms, 60 k-points, 6 steps): 23 s on 4 vCPUs (AMD EPYC).", "r²SCAN single point with band energies (8 atoms, 5×5×5 k-mesh, bands at 200 k-points): 15 s on 16 vCPUs (AMD EPYC).", "r²SCAN single point with band energies (8 atoms, 5×5×5 k-mesh, bands at 29 k-points): 19 s on 4 vCPUs (AMD EPYC).", "Together these used 9.8 vCPU-minutes."]}}